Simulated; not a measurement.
{"formula": "Rb2LiFeF6", "space_group": "Fm-3m", "property": "altermagnetism and spin splitting", "method": {"name": "r²SCAN+U (U = 2.5 eV on Fe)", "program": "dft", "known_error": "Its classing of a given order agreed with a second analysis for all 137 antiferromagnets in our tests, so it is as sure as the calculated order and structure."}, "notes": ["These values belong to the calculated collinear order, which may well not be the real one, and another order would have others.", "The remaining notes are on the crystal's structure and ground state.", "In our tests on five chlorides and bromides, the gap in r²SCAN with a U was up to 1.5 eV too narrow. We have tested no fluoride, whose gap may be several eV too narrow.", "r²SCAN+U can choose the wrong magnetic order, or give one to a crystal that really has none."], "structure": {"cell": {"a": 8.202}, "sites": [["Rb", "8c", 0.25, 0.25, 0.25], ["Li", "4a", 0, 0, 0], ["Fe", "4b", 0.5, 0.5, 0.5], ["F", "24e", 0.2614, 0, 0]], "relaxed_in": "r²SCAN+U (U = 2.5 eV on Fe)", "starting_structure": "a calculated one from the Materials Cloud three-dimensional crystals database, as copied in the data set Massive Atomic Diversity"}, "values": {"is_altermagnet": false, "largest_spin_moment_within_a_sphere_μB": 4.09}, "ground_state": {"method": "r²SCAN+U", "program": "dft", "energy_above_hull_meV_per_atom": 0, "magnetic_order": "antiferromagnetic"}, "notes_on_the_results": {"notes": ["In the calculated order, spins are opposed in 2/3 of the Fe–Fe pairs at 5.80 Å and in none at 8.20 Å. The real crystal's pattern can be another.", "It isn't an altermagnet, since a translation takes one spin's atoms to the other's, which makes the two spins' bands the same at every k-point. None of the orders that were searched is one."]}}